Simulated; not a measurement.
{"subject": "Diffusion of one O adatom on bare monoclinic HfO₂(-111)", "series": ["Adatoms on bare monoclinic HfO₂(-111), in which the adatom changes", "O adatoms on bare faces of compounds and semiconductors, in which the substrate changes"], "substrate": "The cell has Hf₃₆O₇₂ and one adatom, in 11.87 × 12.09 Å at 114°, and is 24.3 Å high. The slab was cut from the bulk crystal, with 3 trilayers, of which the lowest is held. Its back is bare. Its lattice constants are r²SCAN+rVV10's. The clean slab was relaxed in each semilocal method, also from one random shake, which found nothing lower by over 0.02 eV.", "method": {"r²SCAN+rVV10": "Plane-wave PAW in the DFT code, with a cutoff of 570 eV (the middle of a smooth one), 2 × 2 k-points centred on Γ, Gaussian smearing of 0.01 eV extrapolated to zero, and a dipole correction. Spin is collinear, with a free moment. Each site and saddle is converged to 0.03 eV/Å on DFT's own forces, and each saddle's DFT curvature along its path is negative or nearly zero, unless a doubt says otherwise. Forces had an SCF tolerance of 1e-6 eV an atom, which is looser than the default. Each energy had the default, and the program's search for lower electronic states.", "rev-vdW-DF2": "Converged in the same way in the same cell, with a cutoff of 510 eV. Its points began at r²SCAN+rVV10's, and it had no search of its own for other sites or paths.", "PBEsol": "Converged in the same way in the same cell, with a cutoff of 510 eV. Its points began at r²SCAN+rVV10's, and it had no search of its own for other sites or paths.", "HSE06+D3(BJ)": "Single points on r²SCAN+rVV10's structures, at 510 eV, with the search for lower electronic states. D3 has its published weights, under which its coefficients can jump along a path, so the barriers are HSE06's without it. Only each route's highest saddle was repeated.", "search": "The learned potential PET-MAD-S v1.6.0, corrected to this case's 389 r²SCAN+rVV10 points, proposed the structures. From 31 unlike places it found 15 sites and traced 49 paths between sites. Exchange with the surface's atoms isn't covered. Every energy here is DFT's, but which sites a saddle joins, and the stability of each point in other directions, rest on that corrected potential. One more round let routes stop at minima beneath the surface that lie above the lowest site, and gave no clearly lower route on the corrected potential.", "left_out": "The energies have no zero-point or thermal part, and no spin–orbit coupling. The cell is neutral, and the surface has no defects but those named."}, "known_errors": ["Against 87 measured barriers on flat faces, mostly of metals, r²SCAN+rVV10's median error is 26% (0.08 eV), more often too high than too low, which misses our mark of 20%. Between cases that share an adatom or a substrate and differ by over 0.1 eV, it has the right order in 169 of 186 pairs, with a mean error of 47% of the mean difference. The measurements have errors too, and those of different laboratories sometimes differ severalfold. Only 9 of them aren't on metals (Ge(001), Si(001), TiO2(110), graphene), and there the median error is 31% (0.09 eV), or 26% in PBEsol.", "Against 26 measured adsorption energies of metal atoms, nearly all on metals, r²SCAN+rVV10's median error is 26% (0.53 eV; always guessing the measured median gives 15%), and it binds too strongly in 21. That misses our mark of 10%.", "A harder search from other starts, begun on another potential, was made for 19 random cases of this sort (4 slower ones, on the less symmetric faces above all, had not ended, and may do worse). It changed 1 of 18 barriers by over 0.03 eV (+0.12 eV), and 3 more had a value in only one of the searches. Rearranged structures are only met by chance, and it met one over 0.1 eV below the usual search's lowest in 4 of those cases. In one its lowest site was 0.1 eV (3%) lower.", "Thicker or wider slabs of this sort weren't tried with an adatom."], "meanings": "An adsorption energy is from the clean slab and the free atom, and is negative where the atom binds. A barrier for hopping is the highest saddle on the lowest route that was found from the adatom's lowest site to a copy of it, less that site's energy. A structure counts as rearranged, and not as a site, if an atom of the slab has left its place, or if the adatom lies over 2 Å below where it would touch the slab from above (by covalent radii).", "doubts": ["Some of these results are doubtful; see the notes after them."], "energies_eV": {"barrier for hopping, in the easiest direction": {"r²SCAN+rVV10": 1.416, "rev-vdW-DF2": 1.447, "PBEsol": 1.717, "HSE06": 1.655}, "adsorption energy": {"r²SCAN+rVV10": -2.704, "rev-vdW-DF2": -2.935, "PBEsol": -3.292, "HSE06+D3(BJ)": -2.484}}, "not_found": ["r²SCAN+rVV10 has no barrier for hopping in any other direction, as it didn't converge on a saddle at the top of the path."], "agreement_between_methods": ["The barrier for hopping spans 0.301 eV among these 4 methods, or 19% of their mean size.", "The adsorption energy spans 0.808 eV among these 4 methods, or 28% of their mean size.", "They agree on the sign of each energy that more than one of them gives."], "rates_per_second": {"about": "At 25, 100, 250 and 400 °C, for crossing one copy of that saddle from the site that its barrier counts from, by transition-state theory with no tunnelling or recrossing. Every method takes r²SCAN+rVV10's prefactors, which treat the adatom alone, on a held slab, as a quantum harmonic oscillator. The prefactors haven't been checked against measurements, and an error of 0.1 eV in a barrier changes a rate 49-fold at 25 °C and 5.6-fold at 400 °C.", "hopping, in the easiest direction": {"prefactor": "2.9e13, 2.6e13, 2.3e13, 2.2e13 (from vibrations of 7.8, 11.1 and 19.3 THz at the site, and 6.8 and 12.0 THz across the saddle)", "r²SCAN+rVV10": "3.4e-11, 1.9e-6, 5.3e-1, 5.5e2", "rev-vdW-DF2": "1.0e-11, 7.4e-7, 2.7e-1, 3.2e2", "PBEsol": "2.8e-16, 1.7e-10, 6.7e-4, 3.1e0", "HSE06": "3.1e-15, 1.2e-9, 2.6e-3, 9.0e0", "fastest_over_slowest": "1.2e5, 1.2e4, 7.9e2, 1.8e2"}}, "routes_in_r²SCAN+rVV10": {"barrier for hopping, in the easiest direction": "On the corrected potential the route has 8 moves, of 1.8, 2.9, 1.0, 0.6, 0.9, 1.4, 0.9 and 2.7 Å, and advances by (6.3, 3.7) Å."}, "sites_and_saddles_in_r²SCAN+rVV10": {"lowest site": {"nearest_neighbours_A": "1 O at 1.49, 1 Hf at 2.17, 1 Hf at 2.31", "height_over_the_clean_slab's_outermost_atom_A": 0.25, "most_displaced_atom_of_the_slab": "O, by 0.27 Å", "adatom's_Bader_charge_e": -0.64, "adatom's_Hirshfeld_moment_muB": 0.0, "highest_filled_and_lowest_empty_level_at_the_sampled_k_points_from_the_vacuum_eV": {"r²SCAN+rVV10": [-6.91, -2.79], "HSE06+D3(BJ)": [-7.6, -2.1]}, "atoms_around_the_adatom_A": "O 0.00 0.00 0.00; O 0.73 -0.91 -0.92; Hf -1.38 -0.39 -1.63; Hf 1.69 1.11 -1.10; O -0.13 1.14 -2.41; O 0.57 2.98 -0.70; O -2.52 1.37 -1.46; O 3.23 0.21 -0.23; O -0.91 -2.42 -2.13; Hf 1.15 -3.04 -1.43; O -3.28 -0.95 -1.19; Hf -1.28 3.02 -1.69; O 2.63 0.30 -2.72; O 3.12 -2.35 -1.35; O -1.75 -0.52 -3.73"}, "saddle of the hop in the easiest direction": {"energy_over_the_lowest_site_eV": 1.416, "nearest_neighbours_A": "1 O at 2.13, 1 Hf at 2.16", "height_over_the_clean_slab's_outermost_atom_A": 0.47, "most_displaced_atom_of_the_slab": "O, by 0.48 Å", "adatom's_Bader_charge_e": -0.43, "adatom's_Hirshfeld_moment_muB": 1.35, "cell's_moment_muB": 2.0, "highest_filled_and_lowest_empty_level_at_the_sampled_k_points_from_the_vacuum_eV": {"r²SCAN+rVV10": [-7.0, -5.83], "HSE06+D3(BJ)": [-7.65, -5.24]}, "adatom's_rough_share_of_the_motion_along_the_path": 0.92, "atoms_around_the_adatom_A": "O 0.00 0.00 0.00; O -1.00 -0.23 -1.87; Hf 1.05 0.35 -1.86; O -0.13 2.12 -1.55; O -0.62 -2.60 -0.47; Hf -2.15 1.60 -1.66; O 2.97 -0.06 -1.06; Hf -2.22 -1.89 -1.38; O 1.44 -1.64 -2.41; O -3.29 0.04 -0.91; O 2.22 1.93 -2.59; Hf 0.43 -3.53 -1.90; O 0.65 0.30 -3.99"}}, "clean_surface": {"band_edges_on_a_Γ_centred_2x2_mesh_from_the_vacuum_eV": {"r²SCAN+rVV10": [-6.84, -2.36], "HSE06+D3(BJ)": [-7.53, -1.91]}, "the_same_at_the_k_points_of_the_adatom's_runs,_which_can_miss_the_edges": {"r²SCAN+rVV10": [-6.84, -2.36], "HSE06+D3(BJ)": [-7.53, -1.91]}}, "free_atom": {"moment_muB": {"r²SCAN+rVV10": 2.0, "rev-vdW-DF2": 2.0, "PBEsol": 2.0, "HSE06+D3(BJ)": 2.0}}, "notes_on_the_results": {"doubts": ["The search in r²SCAN+rVV10 ended with a site or path that DFT hadn't converged and that might change a barrier.", "In r²SCAN+rVV10 the routes are those of an earlier round of the search. The last round's corrected potential lost one of them, or put its site or top at a point that DFT hadn't converged, within 0.1 eV.", "r²SCAN+rVV10 converged on a lower saddle than the one given, which the search's last paths don't include, so it may have missed a lower route.", "In r²SCAN+rVV10, rev-vdW-DF2, PBEsol and HSE06+D3(BJ) the spin differs between a site and its saddle. The barrier assumes that it changes freely, and a crossing of the two states elsewhere on the path could lie higher."]}, "run_times": ["r²SCAN+rVV10 relaxation of a clean slab (108 atoms): 314 s on 16 vCPUs (AMD EPYC).", "search for sites and paths on the learned potential PET-MAD-S v1.6.0 (109 atoms): 6,906 s on 8 vCPUs (AMD EPYC).", "r²SCAN+rVV10 single points that steer the search in the DFT code, 40 runs (109 atoms): 222 to 1,408 s each on 16 vCPUs (AMD EPYC, AMD EPYC 9755, Intel Xeon, Intel Xeon 6975P-C).", "search for sites and paths on the learned potential PET-MAD-S v1.6.0, corrected to the DFT points so far, 2 runs (109 atoms): 9,588 to 10,887 s each on 8 vCPUs (AMD EPYC).", "r²SCAN+rVV10 points that settle a minimum, and its search for lower states, in the DFT code, 6 runs (109 atoms): 525 to 2,539 s each on 16 vCPUs (AMD EPYC, Intel Xeon).", "r²SCAN+rVV10 points that settle a saddle, and its search for lower states, in the DFT code, 25 runs (109 atoms): 540 to 14,411 s each on 16 vCPUs (AMD EPYC, AMD EPYC 9755, Intel Xeon, Intel Xeon 6975P-C).", "search for sites and paths on the learned potential PET-MAD-S v1.6.0, corrected to the DFT points so far, 11 runs (109 atoms): 5,670 to 21,091 s each on 16 vCPUs (AMD EPYC, Intel Xeon).", "r²SCAN+rVV10 single points that steer the search in the DFT code, 3 runs (109 atoms): 18 to 23 s each on one H100.", "r²SCAN+rVV10 points that settle a minimum, and its search for lower states, in the DFT code, 2 runs (109 atoms): 71 to 83 s each on one H100.", "r²SCAN+rVV10 points that settle a saddle, and its search for lower states, in the DFT code, 8 runs (109 atoms): 63 to 403 s each on one H100.", "r²SCAN+rVV10 single point of a clean slab, with the search for lower states, in the DFT code (108 atoms): 227 s on 16 vCPUs (AMD EPYC).", "r²SCAN+rVV10 states of a free atom in the DFT code (1 atoms): 51 s on 8 vCPUs (AMD EPYC).", "r²SCAN+rVV10 single point of a clean slab, for its band edges, in the DFT code (108 atoms): 9 s on one H200.", "r²SCAN+rVV10 single points for the adatom's vibrations in the DFT code, 2 runs (109 atoms): 25 to 33 s each on one H100.", "rev-vdW-DF2 relaxation of a clean slab, 2 runs (108 atoms): 100 to 185 s each on 16 vCPUs (AMD EPYC, Intel Xeon 6975P-C).", "rev-vdW-DF2 single point of a clean slab, with the search for lower states, in the DFT code (108 atoms): 292 s on 16 vCPUs (Intel Xeon).", "rev-vdW-DF2 states of a free atom in the DFT code (1 atoms): 38 s on 8 vCPUs (AMD EPYC).", "rev-vdW-DF2 points that settle a minimum, and its search for lower states, in the DFT code (109 atoms): 28 s on one H100.", "rev-vdW-DF2 points that settle a saddle, and its search for lower states, in the DFT code (109 atoms): 103 s on one H100.", "PBEsol relaxation of a clean slab, 2 runs (108 atoms): 100 to 491 s each on 16 vCPUs (Intel Xeon, Intel Xeon 6975P-C).", "PBEsol single point of a clean slab, with the search for lower states, in the DFT code (108 atoms): 836 s on 16 vCPUs (Intel Xeon).", "PBEsol states of a free atom in the DFT code (1 atoms): 16 s on 8 vCPUs (AMD EPYC).", "PBEsol points that settle a minimum, and its search for lower states, in the DFT code (109 atoms): 30 s on one H100.", "PBEsol points that settle a saddle, and its search for lower states, in the DFT code (109 atoms): 133 s on one H100.", "HSE06+D3(BJ) single point of a clean slab, with the search for lower states, in the DFT code (108 atoms): 1,748 s on 32 vCPUs (AMD EPYC).", "HSE06+D3(BJ) states of a free atom in the DFT code (1 atoms): 41 s on 8 vCPUs (AMD EPYC).", "HSE06+D3(BJ) single point of a clean slab, for its band edges, in the DFT code (108 atoms): 179 s on 32 vCPUs (AMD EPYC).", "HSE06+D3(BJ) single points, with the search for lower states, in the DFT code (109 atoms): 169 s on one H100."]}